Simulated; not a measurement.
{"material": "amorphous Si₈₂Al₁₀Ba₈ oxynitride with 69% N", "nominal_atomic_percent": {"Al": 4.18, "Ba": 3.35, "N": 40.13, "O": 18.03, "Si": 34.3}, "how_its_cells_were_made": "The learned potential PET-MAD-S 1.6 cooled 6 melts of about 100 atoms (starting temperature 3700 to 4200 K) at 80 to 93 K/ps, with its pressure corrected to DFT's, to 45% of their starting temperature, and then to 300 K in a few ps. VASP, in r²SCAN+rVV10 without spin, then relaxed each glass's atoms and volume at 0 K. Springs kept the hot anions from pairing. So fast a quench leaves more disorder than a real glass has, and the composition may really crystallise or unmix.", "cell": "Number 6 of 6. One cell's values scatter about the glass's.", "atoms_in_the_cell": {"Al": 4, "Ba": 3, "N": 40, "O": 17, "Si": 34}, "structure": {"method": "A learned potential's quench, last relaxed in r²SCAN+rVV10 by our DFT code.", "cubic_cell_side_angstrom": 10.42, "positions_angstrom": {"Al": [[0.69, 0.41, 8.96], [7.15, 6.12, 1.98], [2.31, 3.41, 2.62], [5.13, 1.32, 8.61]], "Ba": [[5.47, 4.2, 10.08], [5.44, 0.39, 5.16], [9.68, 9.83, 2.35]], "N": [[1.55, 7.58, 4.4], [1.57, 7.43, 9.19], [7.02, 6.53, 5.37], [9.32, 8.42, 5.26], [5.09, 3.55, 5.19], [0.31, 6.79, 6.9], [6.29, 2.55, 2.72], [0.19, 9.56, 7.67], [5.86, 4.84, 7.2], [2.24, 1.92, 3.7], [9.29, 4.34, 7.32], [3.4, 9.91, 4.13], [6.21, 9.91, 1.81], [8.83, 4.34, 2.19], [9.6, 6.11, 4.26], [7.97, 6.77, 8.0], [6.31, 1.96, 7.26], [10.4, 6.01, 1.25], [4.08, 1.17, 1.57], [9.76, 3.46, 10.12], [1.46, 4.93, 3.36], [7.67, 5.83, 0.24], [1.97, 2.78, 0.85], [0.82, 10.26, 5.04], [3.63, 2.29, 9.0], [6.48, 8.43, 9.63], [4.0, 6.17, 5.2], [0.95, 2.37, 8.49], [3.67, 5.91, 0.07], [7.91, 1.74, 1.12], [5.7, 7.38, 1.48], [8.74, 0.77, 6.02], [8.66, 1.78, 8.59], [7.83, 7.69, 2.92], [5.45, 7.73, 7.12], [6.03, 5.33, 3.2], [2.6, 8.51, 6.62], [3.44, 5.98, 7.66], [2.25, 0.17, 9.88], [3.78, 8.66, 0.64]], "O": [[7.81, 3.21, 5.43], [1.7, 4.7, 9.24], [8.96, 1.95, 3.55], [7.28, 9.86, 7.56], [5.86, 1.33, 10.19], [2.43, 1.34, 6.5], [9.92, 5.93, 9.39], [3.95, 3.92, 2.64], [0.99, 8.39, 0.95], [1.86, 10.26, 2.01], [4.81, 10.1, 8.14], [10.06, 0.6, 10.4], [2.96, 3.72, 6.77], [3.38, 6.83, 2.67], [9.18, 8.09, 10.22], [5.47, 8.12, 4.05], [0.23, 2.51, 5.45]], "Si": [[5.98, 9.01, 8.11], [4.17, 4.77, 6.45], [2.53, 2.47, 7.69], [3.0, 0.6, 2.9], [6.64, 6.42, 7.01], [3.99, 7.03, 1.21], [8.03, 2.79, 2.45], [7.74, 1.0, 7.41], [6.4, 3.42, 6.29], [9.51, 5.9, 7.78], [9.72, 3.12, 8.28], [6.32, 8.44, 2.7], [8.97, 1.77, 10.29], [7.84, 7.29, 9.66], [10.25, 5.34, 2.86], [8.31, 7.23, 4.48], [3.02, 1.56, 0.16], [9.21, 5.02, 0.47], [0.13, 7.12, 5.25], [5.49, 8.85, 0.54], [9.08, 2.21, 5.16], [5.93, 1.24, 1.43], [2.47, 6.24, 3.84], [0.24, 7.24, 10.42], [1.19, 8.12, 7.67], [1.13, 3.42, 9.99], [2.25, 9.4, 0.64], [5.59, 6.46, 4.39], [2.19, 9.13, 4.98], [5.3, 3.79, 3.48], [1.49, 1.46, 5.13], [9.9, 9.84, 6.09], [2.65, 6.04, 9.17], [3.82, 7.32, 6.72]]}}, "density": {"method": "The volume that VASP's r²SCAN+rVV10 gave after the learned potential's quench.", "known_error": "It was 4% from the measured density (root mean square) in 45 oxide glasses and dense films.", "g_per_cm3": 3.39}, "thermal_conductivity": {"method": "Calculated by the harmonic theory of Allen and Feldman, in r²SCAN+rVV10 without spin, by our plane-wave PAW DFT code. That relaxed the cell's atoms again at its volume, to 0.003 eV/Å, and found its force constants by perturbation theory, at 500 eV and Γ. They were interpolated to 4×4×4 wavevectors, with the long-ranged forces of the Born charges. A mode's diffusivity sums its couplings to the others by the heat flux, and we gave that sum's delta function a Gaussian's standard deviation of 1.8 meV, which is four spacings of the lower half of the modes. The modes have Bose–Einstein statistics, and the structure is frozen at every temperature. Anharmonicity, the long free paths of sound waves, any electrons' heat and a film's interfaces are left out.", "known_error": "It usually reads low, and it failed its check on films. For about 55 bulk oxide glasses at room temperature, it gave a median 0.8 of the measured value, and 0.65 to 1.1 for eight in ten. About a quarter of those were measured as diffusivities, which we multiplied by our own heat capacities. For 19 oxide and nitride films the median was 0.8 too, but that range was 0.5 to 1.6, and it predicted the changes between one laboratory's films no better than assuming none. In–Zn and In–Ga–Zn oxides read 0.45 to 0.75, and no oxide of Hf or Zr could be checked. Other temperatures are nearly unchecked, and the cold values can be much lower still, as Si₃N₄'s was at 100 K.", "at_300_k_w_per_m_k": 1.14, "along_x_y_and_z_at_300_k_w_per_m_k": [1.14, 1.08, 1.2], "by_temperature_w_per_m_k": {"100 K": 0.419, "150 K": 0.676, "200 K": 0.874, "250 K": 1.02, "300 K": 1.14, "400 K": 1.29, "500 K": 1.38, "600 K": 1.44}}, "dielectric_response": {"method": "Perturbation theory in r²SCAN+rVV10 by our DFT code, on a shifted 2×2×2 mesh, with the ions' part from the harmonic modes at Γ. One soft mode can dominate that part in a cell.", "known_error": "These weren't themselves checked against measurements. In 356 oxide cells both constants were a median 2% above those of a method in VASP, whose static constant erred by about 25% against measured oxides. That one was 1.6 to 1.8 times too high for five of nine films with much La or Zr, and only 0.4 to 0.6 of the four highest measured constants, those of Nb₂O₅, SrTa₂O₆, LaLuO₃ and a bismuth borate.", "electronic_dielectric_constant": 3.73, "static_dielectric_constant": 10.3, "mean_born_charges_e": {"Al": 2.78, "Ba": 2.81, "N": -2.39, "O": -2.03, "Si": 3.25}}, "run_times": ["r²SCAN+rVV10 relaxation, perturbation theory with a field and Allen–Feldman sums in our DFT code (98 atoms): 358 s on 16 vCPUs (AMD EPYC)."]}